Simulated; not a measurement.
{"formula": "Sr2Pt2Ag", "space_group": "C2/c", "property": "relaxed structure and formation energy", "method": {"name": "r²SCAN", "program": "our DFT code", "known_error": "On alloys and other crystals with few anions or none in our tests, it missed measured formation enthalpies by 0.05 eV per atom and volumes by 1.5% on average. Its competing phases and elements may have used any of our builds. Put on one zero, their energies agreed within 0.13 meV per atom in nine of ten, but about one magnetic run in fifty ended in another state."}, "notes": ["A learned potential took the relaxation's first steps, and DFT finished it. No distortion of lower symmetry was looked for, except any that an order of spins or orbitals brings, so the crystal may be unstable against one.", "The values with spin–orbit coupling rest on a further run, with no atom moved. All the others leave it out. In our tests on six compounds, our DFT code and VASP differed by 0.01 eV per atom on average in the coupling's effect on the formation energy.", "The hull is built from a list of measured and predicted phases of these elements, in the same method. Most of those were relaxed by a learned potential and then loosely by DFT, which in a few left the potential's cell as it was.", "In our tests the cohesive energies of 22 transition metals missed by 0.4 eV per atom on average, and a compound carries its elements' errors in proportion.", "The states at the Fermi level are averaged over about 0.1 eV.", "The formation energy is relative to fcc Sr (ferromagnetic in r²SCAN, unlike the real metal; the moments lower that metal by about 8 meV per Sr atom), fcc Pt and fcc Ag."], "structure": {"cell": {"a": 10.042, "b": 5.794, "c": 8.524, "beta": 104.37}, "sites": [["Sr", "8f", 0.1499, 0.1446, 0.1511], ["Pt", "8f", 0.1346, 0.3616, 0.5048], ["Ag", "4e", 0, 0.6472, 0.25]], "relaxed_in": "r²SCAN", "before_relaxation": {"source": "a calculated one, made by putting other elements into a structure from the Materials Project or the Crystallography Open Database and relaxing it with the learned potential PET-OMat", "space_group": "C2/c", "cell": {"a": 10.16, "b": 5.836, "c": 8.613, "beta": 104.62}, "sites": [["Sr", "8f", 0.1496, 0.1458, 0.15], ["Pt", "8f", 0.1353, 0.36, 0.5058], ["Ag", "4e", 0, 0.6484, 0.25]]}}, "values": {"formation_energy_eV_per_atom": -0.727, "energy_above_hull_meV_per_atom": 21, "cohesive_energy_eV_per_atom": 4.29, "band_gap_eV": 0.0, "states_at_fermi_level_per_eV_per_atom": 0.31, "unenhanced_sommerfeld_coefficient_mJ_per_K2_per_mol_of_atoms": 0.73, "density_g_per_cm3": 9.31, "volume_Å3_per_atom": 24.02, "magnetic_order": "none", "formation_energy_with_spin_orbit_eV_per_atom": -0.688, "band_gap_with_spin_orbit_eV": 0.0, "states_at_fermi_level_with_spin_orbit_per_eV_per_atom": 0.34, "dimensions_of_bonding": 3, "is_polar": false, "nearest_neighbours_Å": {"Pt–Pt": 2.67, "Pt–Ag": 2.76, "Sr–Pt": 3.1}, "neighbours": {"Sr": "6 Pt at 3.10 to 3.31 Å, 4 Ag at 3.41 to 3.59 Å and 5 Sr at 3.69 to 3.84 Å", "Pt": "2 Pt at 2.67 and 3.13 Å, 2 Ag at 2.76 and 2.80 Å and 6 Sr at 3.10 to 3.31 Å", "Ag": "4 Pt (2 at 2.76 and 2 at 2.80 Å) and 8 Sr at 3.41 to 3.59 Å [distorted icosahedron]"}, "lowest_mixture_of_other_formulas": [{"formula": "Sr2Pt3", "space_group": "Cmce", "share_of_atoms": 0.5, "formation_energy_eV_per_atom": -0.945, "structure_is_from": "OQMD"}, {"formula": "SrAg2", "space_group": "Imma", "share_of_atoms": 0.3, "formation_energy_eV_per_atom": -0.287, "structure_is_from": "the Materials Project"}, {"formula": "SrPt", "space_group": "P6_3/mmc", "share_of_atoms": 0.2, "formation_energy_eV_per_atom": -0.902, "structure_is_by_analogy": true}], "energy_above_that_mixture_meV_per_atom": 12}, "notes_on_the_results": {"notes": ["The crystal lies 21 meV per atom above another structure of this formula, one from Alexandria in space group Immm. That structure has a formation energy of −0.748 eV per atom and 24.0 Å³ per atom, and is listed with 5 atoms in its primitive cell. On its own mesh of k-points, that structure's gap is zero in r²SCAN.", "No lower state came from starting with parallel spins."]}, "run_times": {"relaxation_and_ground_state": ["The learned potential PET-MAD, first guess at the structure, which DFT may not use (10 atoms): 10 s on 4 vCPUs (AMD EPYC).", "Our DFT code, r²SCAN single point, 2 runs (10 atoms): 13 s (144 k-points, light settings) and 17 s (48 k-points, spin-polarised) on 4 vCPUs (AMD EPYC).", "Our DFT code, r²SCAN single point, 3 runs (10 atoms): from 8 s (144 k-points, spin-polarised, light settings) to 12 s (405 k-points) on 16 vCPUs (AMD EPYC), summing to 29 s.", "Our DFT code, r²SCAN relaxation (10 atoms, 192 k-points, 5 steps): 14 s on 16 vCPUs (AMD EPYC).", "Our DFT code, r²SCAN single point with band energies (10 atoms, 200 k-points, bands at 268 k-points): 20 s on 16 vCPUs (AMD EPYC).", "Our DFT code, r²SCAN single point with density of states (10 atoms, 75 k-points, 600-point k-mesh for the density of states): 19 s on 16 vCPUs (AMD EPYC).", "Our DFT code, r²SCAN+SOC single point with density of states (10 atoms, 75 k-points, 600-point k-mesh for the density of states): 52 s on 16 vCPUs (AMD EPYC).", "Together these used 38 vCPU-minutes."]}}